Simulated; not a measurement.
{"subject": "rutile GeO₂ with Si on 6.25% of the Ge sites (2.2×10²¹ cm⁻³)", "series": ["Dopants on 6.25% of the Ge sites of rutile GeO₂ (2.2×10²¹ cm⁻³)", "Si on Ge in rutile GeO₂"], "host": {"name": "rutile GeO₂", "space_group": "P4_2/mnm", "conventional_vectors_ang": {"a": [4.412, 0.0, 0.0], "b": [0.0, 4.412, 0.0], "c": [0.0, 0.0, 2.87]}, "about": "Its lattice was relaxed beforehand in our DFT code, with r²SCAN.", "conduction_edge_at": "Γ", "valence_edge_at": "Γ"}, "cell": {"about": "One neutral dopant in a periodic cell with the undoped lattice, so the dopants form an ordered array, all of them substitutional, with no pairs, clusters or compensating defects. It doesn't show whether so much can be dissolved, or how much of it would be active in a real sample. In particular, one neutral dopant can't form a negative DX centre by taking another's electron.", "formula": "Ge15O32Si", "nearest_dopants_apart_ang": 8.5, "vectors_ang": [[4.412, 4.412, 5.74], [-4.412, 4.412, -5.74], [-4.412, 4.412, 5.74]]}, "structure": {"method": "r²SCAN in VASP 6.6.1 (our patched build), on a k-mesh of 3×3×3, through Γ, with our own optimiser. PBEsol first relaxed 6 starts with no symmetry in a cell of 72 atoms: the dopant on its site, with its neighbours moved out or in, with a bond broken in either of two ways, and shaken. r²SCAN then relaxed the lowest few there, each with the symmetry that it nearly had, and the best once more with no symmetry and a bond stretched. The lowest, and up to three others that might be lower at this concentration, were then relaxed in this cell. A form with less symmetry is taken only if it's lower by about 0.03 eV. In r²SCAN, a dopant whose valence differs from the replaced atom's began with a moment, and unless one is given lost it, or was lower without it. A hybrid's own relaxation, which wasn't run, might trap a carrier that this leaves free.", "site": "Ge site, beside 6 O", "point_group": "mmm", "keeps_the_site's_symmetry": true, "dopant's_move_ang": 0.0, "bonds_ang": ["O 1.798", "O 1.798", "O 1.798", "O 1.798", "O 1.841", "O 1.841"], "the_replaced_atom's_bonds_ang": ["O 1.878", "O 1.878", "O 1.878", "O 1.878", "O 1.908", "O 1.908"], "atoms_near_the_dopant_ang": ["Si 0.000 0.000 0.000", "O -0.832 0.832 1.360", "O -0.832 0.832 -1.360", "O 0.832 -0.832 1.360", "O 0.832 -0.832 -1.360", "O 1.302 1.302 0.000", "O -1.302 -1.302 0.000", "Ge 0.000 0.000 -2.846", "Ge 0.000 0.000 2.846", "O -3.076 1.358 0.000", "O -1.358 3.076 0.000", "O 1.358 -3.076 0.000", "O 3.076 -1.358 0.000", "Ge 2.186 2.186 1.429", "Ge 2.186 2.186 -1.429", "Ge -2.186 -2.186 1.429", "Ge -2.186 -2.186 -1.429", "Ge -2.197 2.197 1.428", "Ge -2.197 2.197 -1.428", "Ge 2.197 -2.197 1.428", "Ge 2.197 -2.197 -1.428", "O 1.348 1.348 -2.873", "O -1.348 -1.348 2.873", "O 1.348 1.348 2.873", "O -1.348 -1.348 -2.873", "O 0.849 3.547 1.435", "O 3.547 0.849 1.435", "O 0.849 3.547 -1.435", "O 3.547 0.849 -1.435", "O -3.547 -0.849 1.435", "O -0.849 -3.547 1.435", "O -3.547 -0.849 -1.435", "O -0.849 -3.547 -1.435"]}, "lattice_strain": {"method": "r²SCAN in VASP 6.6.1 (our patched build): the doped cell's stress, less the undoped cell's and corrected for the plane waves' cutoff and the forces left on its atoms, over the host's stiffness. This is the strain that would free the cell, to first order, averaged over the dopant's orientations. It includes the free carriers' own effect. The bands below are at the undoped lattice, and the gap's further change is the undoped host's under this strain, in r²SCAN.", "known_error": "Against measured lattices, for 17 dopants in Si, Ge, diamond, GaAs, GaSb and two oxides, the median error in the strain over the dopants' density was 0.25 Å³, or 9%, with every sign right, which passed our check. In those oxides, Nb's in SrTiO₃ was 1% too large, and Sn's in In₂O₃ 37% too small. It has no layered host.", "mean_linear_strain_percent": -0.35, "by_axis_percent": {"across c": -0.305, "along c": -0.44}, "linear_strain_over_the_dopants'_density_ang3": -1.56, "gap's_further_change_eV": 0.151}, "bands": {"method": "Each method is a self-consistent run in VASP 6.6.1 (our patched build) on the structure above, with a Gaussian smearing of 0.08 eV and no spin–orbit coupling. Our own script unfolds its orbitals by projecting them on the host's Bloch states. A doped cell's band edge is where most of the weight of the host's edge state has gone, so the dopant's own states may lie in the gap beyond it. Where the dopant splits degenerate states, an edge or valley is the mean of those that fold onto one k-point of the cell. Changes are from the same cell with no dopant, and an edge's own shift is against the mean potential at the cores of the host's atoms beyond the dopant's neighbours. A share on an atom is that of the weight within all the atoms' spheres. Carriers count as free where over half of their orbital (or 35%, if that gives a whole number of them) lies on the host's few states nearest the edge, or nearly all on its nearest dozen, and the edge itself holds some. Two filled orbitals that share one such state evenly count as one. The plane waves reach 430 eV, with the PAW files Ge_d_GW, O_GW and Si_GW. The array folds host states near the conduction edge onto each other, and the dopant's self-consistent potential mixes them. The scattering potential is the root-mean-square matrix element between those that first become nearly level, about 1.89 eV from the edge and 0.90 Å⁻¹ apart, times the cell's volume. Where a second band is nearly level at the same wavevector, the mean includes the element with it too, which may be zero by symmetry. In the Born approximation the rate of scattering between them goes as its square. It isn't a mobility, and says nothing of scattering between other states. It's left out where the dopant mixes them strongly with further levels.", "known_error": "For 11 isovalent dopants in tetrahedral hosts and In₂O₃, HSE06's change of gap, with the lattice free, always had the measured sign, and a median error of 0.02 eV, or 18% (15 to 34% in the meta-GGAs). It missed our check on the differences between one host's dopants. In our tests on F in ZnO and Al in Si, a cutoff of 620 eV with finer grids moved the meta-GGAs' change of gap, Fermi level and mass by at most 1%. For Al in 54 atoms of Si, a finer k-mesh moved HSE06's by 3%, 1% and under 1%. The array's shape matters. For 147 dopants in two shapes of cell, scaled to one concentration, r²SCAN's change of gap differed by a median of 0.012 eV (28% of it), and for one in ten by over 0.04 eV, or more than its own size.", "HSE06, a screened hybrid": {"k_mesh": "2×2×2, shifted off Γ", "spin": "It was run without spin.", "outcome": "It gives no free carriers.", "undoped_gap_eV": 3.719, "gap_change_eV": -0.001, "conduction_edge": {"shift_eV": 0.046, "weight_kept_percent": 99, "on_the_dopant_percent": 1.8}, "valence_edge": {"shift_eV": 0.046, "weight_kept_percent": 99, "on_the_dopant_percent": 0.0}, "gap_between_the_cell's_filled_and_empty_bands_at_the_k_points_run_eV": 3.719, "conduction_band_at_the_level_that_one_electron_for_each_dopant_would_reach": {"slope_over_the_undoped_band's": 0.99, "with_only_the_seven_nearest_put_down_to_the_array": 0.99, "with_the_array's_own_slowing": 0.97, "weight_kept_percent": 98, "on_the_dopant_percent": 1.0, "mostly_in_its_shell": "s", "on_the_replaced_atom_when_undoped_percent": 3.4}, "scattering_potential_for_electrons_eV_ang3": 38.0}, "r²SCAN, a meta-GGA": {"k_mesh": "6×6×6, shifted off Γ", "spin": "It was run without spin.", "outcome": "It gives no free carriers.", "undoped_gap_eV": 2.453, "gap_change_eV": 0.007, "conduction_edge": {"shift_eV": 0.048, "weight_kept_percent": 99, "on_the_dopant_percent": 1.8}, "valence_edge": {"shift_eV": 0.041, "weight_kept_percent": 99, "on_the_dopant_percent": 0.0}, "gap_between_the_cell's_filled_and_empty_bands_at_the_k_points_run_eV": 2.461, "conduction_band_at_the_level_that_one_electron_for_each_dopant_would_reach": {"slope_over_the_undoped_band's": 0.99, "with_only_the_seven_nearest_put_down_to_the_array": 0.98, "with_the_array's_own_slowing": 0.97, "weight_kept_percent": 98, "on_the_dopant_percent": 1.0, "mostly_in_its_shell": "s", "on_the_replaced_atom_when_undoped_percent": 3.3}, "scattering_potential_for_electrons_eV_ang3": 37.0}, "TASK, a meta-GGA made for band gaps": {"k_mesh": "6×6×6, shifted off Γ", "spin": "It was run without spin.", "outcome": "It gives no free carriers.", "undoped_gap_eV": 3.378, "gap_change_eV": 0.012, "conduction_edge": {"shift_eV": 0.051, "weight_kept_percent": 99, "on_the_dopant_percent": 1.5}, "valence_edge": {"shift_eV": 0.039, "weight_kept_percent": 99, "on_the_dopant_percent": 0.0}, "gap_between_the_cell's_filled_and_empty_bands_at_the_k_points_run_eV": 3.391, "conduction_band_at_the_level_that_one_electron_for_each_dopant_would_reach": {"slope_over_the_undoped_band's": 0.99, "with_only_the_seven_nearest_put_down_to_the_array": 0.98, "with_the_array's_own_slowing": 0.96, "weight_kept_percent": 97, "on_the_dopant_percent": 0.8, "mostly_in_its_shell": "s", "on_the_replaced_atom_when_undoped_percent": 3.5}, "scattering_potential_for_electrons_eV_ang3": 41.0}, "LAK, a meta-GGA made for gaps and bonding": {"k_mesh": "6×6×6, shifted off Γ", "spin": "It was run without spin.", "outcome": "It gives no free carriers.", "undoped_gap_eV": 2.866, "gap_change_eV": -0.006, "conduction_edge": {"shift_eV": 0.038, "weight_kept_percent": 99, "on_the_dopant_percent": 1.8}, "valence_edge": {"shift_eV": 0.044, "weight_kept_percent": 99, "on_the_dopant_percent": 0.0}, "gap_between_the_cell's_filled_and_empty_bands_at_the_k_points_run_eV": 2.86, "conduction_band_at_the_level_that_one_electron_for_each_dopant_would_reach": {"slope_over_the_undoped_band's": 0.99, "with_only_the_seven_nearest_put_down_to_the_array": 0.99, "with_the_array's_own_slowing": 0.97, "weight_kept_percent": 98, "on_the_dopant_percent": 1.0, "mostly_in_its_shell": "s", "on_the_replaced_atom_when_undoped_percent": 3.4}, "scattering_potential_for_electrons_eV_ang3": 37.0}, "agreement": "The methods agree on the number of free carriers. At the undoped lattice the gap changes by no more than 0.01 eV in HSE06, r²SCAN and LAK, and widens in TASK."}, "run_times": ["PBEsol relaxation of a doped cell in VASP, 6 runs (72 atoms): 240 to 487 s each on 8 vCPUs (AMD EPYC, Intel Xeon).", "r²SCAN relaxation of a doped cell in VASP, 2 runs (72 atoms): 734 to 2,504 s each on 32 vCPUs (AMD EPYC).", "r²SCAN relaxation of a doped cell in VASP (48 atoms): 911 s on 16 vCPUs (AMD EPYC).", "r²SCAN stress of the doped cell in VASP (48 atoms): 968 s on 32 vCPUs (AMD EPYC).", "r²SCAN stress of the undoped cell in VASP (48 atoms): 935 s on 32 vCPUs (AMD EPYC).", "r²SCAN bands of the doped cell in VASP (48 atoms): 750 s on 32 vCPUs (Intel Xeon).", "r²SCAN bands of the undoped cell in VASP (48 atoms): 653 s on 32 vCPUs (AMD EPYC).", "TASK bands of the doped cell in VASP (48 atoms): 922 s on 32 vCPUs (AMD EPYC).", "TASK bands of the undoped cell in VASP (48 atoms): 643 s on 32 vCPUs (AMD EPYC).", "LAK bands of the doped cell in VASP (48 atoms): 870 s on 32 vCPUs (AMD EPYC).", "LAK bands of the undoped cell in VASP (48 atoms): 522 s on 32 vCPUs (AMD EPYC).", "HSE06 bands of the doped cell in VASP (48 atoms): 1,241 s on 32 vCPUs (Intel Xeon).", "HSE06 bands of the undoped cell in VASP (48 atoms): 1,216 s on 32 vCPUs (AMD EPYC)."]}